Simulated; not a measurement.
{"formula": "TiVSe4", "space_group": "C2/m", "property": "one free layer's structure and bands, and the energy to peel it off the crystal", "method": {"name": "r²SCAN+rVV10", "program": "dft", "known_error": "Layers with moments or a Hubbard U are all but untested against measurement, and in our tests of r²SCAN+rVV10 on others its exfoliation energies lay within the wide scatter of measurements for three crystals and 35% under the one measurement for a fourth, and of gapless layers only graphene has been compared, whose work function it put 0.3 eV too low."}, "notes": ["The layer's values leave out spin–orbit coupling.", "The free layer keeps the order of spins that it has within the crystal, and no other was tried.", "r²SCAN can give a metal moments that the real one lacks, so the layer's may be false, and so may the bands that it has with them.", "The shortest contact between the crystal's layers is Se–Se.", "The layer was relaxed with about 14 Å of vacuum between its images, keeping its symmetry, and wasn't tested for distortions or unstable vibrations. Its cell is converged to about 0.3% by its stress, with any steps made between relaxations in fixed cells.", "The space group and the ground state are the bulk crystal's, as are the sizes of the errors in the later notes, though their warnings about the method hold for the layer too.", "The remaining notes are on the crystal's structure and ground state.", "Without a U, r²SCAN+rVV10 can turn an insulating sulfide or selenide with moments into a metal, as r²SCAN did GaV₄S₈ in our tests, though most such metals had no gap in HSE06 either.", "r²SCAN+rVV10 can give a metal moments that are too large, or that the real one lacks, and can choose the wrong order."], "caution": "The crystal's structure or ground state is in some doubt; see the notes after the results.", "values": {"exfoliation_energy_meV_per_Å2": 22.3, "exfoliation_energy_meV_per_atom": 78, "layer_band_gap_eV": 0.0, "layer_states_at_fermi_level_per_eV_per_atom": 0.22, "layer_work_function_eV": 5.62, "layer_magnetic_order": "ferromagnetic", "layer_net_moment_μB_per_formula_unit": 1.22, "layer_thickness_between_outermost_nuclei_Å": 3.11, "layer_strain_when_freed_percent": {"least": -0.4, "greatest": -0.3}, "layer_spacing_in_the_crystal_Å": 6.1, "shortest_contact_between_layers_Å": 3.61}, "structure": {"free_layer": {"layer_group_in_its_standard_setting": "p2/m11", "cell": {"a": 3.455, "b": 6.001, "gamma": 90.0}, "columns": ["element", "x", "y", "height_Å", "moment_within_its_sphere_μB"], "atoms": [["Ti", 0.0, 0.0, 0.0, 0.1], ["V", 0.5, 0.5, 0.0, 1.31], ["Se", 0.5, 0.167, -1.554, -0.06], ["Se", 0.0, 0.6619, -1.531, -0.1], ["Se", 0.0, 0.3381, 1.531, -0.1], ["Se", 0.5, 0.833, 1.554, -0.06]], "relaxed_in": "r²SCAN+rVV10"}, "bulk_crystal": {"cell": {"a": 13.585, "b": 3.466, "c": 6.025, "beta": 116.16}, "sites": [["Ti", "2a", 0, 0, 0], ["V", "2d", 0, 0.5, 0.5], ["Se", "4i", 0.1249, 0, 0.462], ["Se", "4i", 0.3734, 0, 0.0411]], "relaxed_in": "r²SCAN+rVV10", "starting_structure": "a calculated one from the Alexandria database"}}, "ground_state": {"method": "r²SCAN+rVV10", "program": "dft", "energy_above_hull_meV_per_atom": 12, "magnetic_order": "ferromagnetic", "kind_of_order_is_decided_in_this_method": false}, "notes_on_the_results": {"notes": ["The remaining notes are on the crystal's structure and ground state.", "The magnetic order is undecided, since the lowest states are too close to rank with confidence."]}, "run_times": {"this_property": ["r²SCAN+rVV10 single point, 11 runs (6 atoms, spin-polarised): from 13 s (144 k-points, cell with vacuum) to 74 s (1,584 k-points) on 16 vCPUs (AMD EPYC), summing to 9.3 min.", "r²SCAN+rVV10 relaxation in a fixed cell, 4 runs (6 atoms, 144 k-points, spin-polarised, cell with vacuum, 4 steps): 16 to 23 s each on 16 vCPUs (AMD EPYC), summing to 74 s.", "r²SCAN+rVV10 single point with band energies (6 atoms, 144 k-points, bands at 183 k-points, spin-polarised, cell with vacuum): 26 s on 16 vCPUs (AMD EPYC).", "Together these used 2.9 vCPU-hours."]}}